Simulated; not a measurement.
{"formula": "CuNbN2", "space_group": "R-3m", "property": "electric field gradients and quadrupole couplings", "method": {"name": "r²SCAN", "program": "dft", "known_error": "In our tests on 74 crystals, 83 quadrupole couplings of various elements lay typically 10% from the measured ones, and within 25% four times in five, though small ones can be far off."}, "notes": ["The gradients are for atoms at rest. Vzz is the tensor's principal value of largest size. A coupling is the size of eQVzz/h, for the isotope's tabulated quadrupole moment Q (Stone, IAEA, INDC(NDS)-0833, 2021)."], "caution": "The crystal's structure or ground state is in some doubt; see the notes after the results.", "structure": {"cell": {"a": 3.145, "c": 17.35}, "sites": [["Cu", "3a", 0, 0, 0], ["Nb", "3b", 0, 0, 0.5], ["N", "6c", 0, 0, 0.1058]], "relaxed_in": "r²SCAN", "starting_structure": "a calculated one from the Materials Cloud three-dimensional crystals database, as copied in the data set Massive Atomic Diversity"}, "values": {"sites": {"Cu": {"Vzz_1e21_V_per_m2": -10.0, "asymmetry": 0.0, "Vzz_axis": "along c (towards a neighbouring N)", "isotope": "63Cu", "quadrupole_coupling_size_MHz": 53.3, "highest_NQR_line_MHz": 26.6}, "Nb": {"Vzz_1e21_V_per_m2": 4.26, "asymmetry": 0.0, "isotope": "93Nb", "quadrupole_coupling_size_MHz": 32.9, "highest_NQR_line_MHz": 5.49}, "N": {"Vzz_1e21_V_per_m2": 1.01, "asymmetry": 0.0, "isotope": "14N", "quadrupole_coupling_size_MHz": 0.498, "highest_NQR_line_MHz": 0.373}}}, "ground_state": {"method": "r²SCAN", "program": "dft", "energy_above_hull_meV_per_atom": 137, "magnetic_order": "none"}, "notes_on_the_results": {"notes": ["By Löwdin's projections, Cu's d orbitals hold 9.63 electrons, and dxy + dx²−y² − (dxz + dyz)/2 − dz² is +0.30, with z along the axis of Vzz. These counts move charge from anions to cations, so they compare only between sites with like neighbours, and to about 0.03 electron. A positive imbalance makes Vzz more positive, but uneven p orbitals, which aren't counted, often outweigh it.", "The remaining notes are on the crystal's structure and ground state.", "In r²SCAN, a gap as narrow as this crystal's is often half the real one, or less."]}, "run_times": {"this_property": ["r²SCAN single point with electric field gradients (4 atoms, 864 k-points): 4 s on 4 vCPUs (AMD EPYC).", "r²SCAN single point (4 atoms, 864 k-points): 5 s on 4 vCPUs (AMD EPYC).", "Together these used 36 vCPU-seconds."]}}